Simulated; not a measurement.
{"formula": "Cu4MnS4", "space_group": "I-42m", "property": "plasma frequency and Fermi velocity", "method": {"name": "r²SCAN", "program": "The DFT code and BoltzTraP2 26.3.1", "known_error": "In our tests on 28 metals, its plasma frequencies missed the measured ones by 13% in the median and were mostly too high, most of all in the magnets Fe and FeSn, at 1.7 and 2.6 times the measured."}, "notes": ["BoltzTraP2 interpolated the bands from 16704 irreducible k-points. The sums over the Fermi surface are at 300 K, without spin–orbit coupling. The plasma frequency is Drude's, unscreened. All electrons are taken to have one mean free path λ, which isn't calculated. Correlations that make electrons heavier are left out.", "These are the figures of the magnetic order that is given, and can change much with that order.", "The remaining notes are on the crystal's structure and ground state.", "r²SCAN can give a metal moments that are too large, or that the real one lacks, and can choose the wrong order."], "caution": "The crystal's structure or ground state is in some doubt; see the notes after the results.", "values": {"plasma_frequency_eV": 2.49, "rms_fermi_velocity_1e5_m_per_s": 3.23, "resistivity_times_mean_free_path_1e-16_ohm_m2": 28.2, "lowest_plasma_frequency_eV": 2.23, "highest_plasma_frequency_eV": 2.61, "resistivity_times_mean_free_path_along_best_axis_1e-16_ohm_m2": 25.7, "resistivity_times_mean_free_path_along_worst_axis_1e-16_ohm_m2": 35.0, "spin_polarisation_of_current_percent": 100}, "structure": {"cell": {"a": 5.347, "c": 10.594}, "sites": [["Cu", "4c", 0, 0.5, 0], ["Cu", "4e", 0, 0, 0.2545], ["Mn", "2a", 0, 0, 0], ["S", "8i", 0.2481, 0.2481, 0.126]], "relaxed_in": "r²SCAN", "starting_structure": "a calculated one, made by putting other elements into a structure from the Materials Project or the Crystallography Open Database and relaxing it with the learned potential PET-OMat"}, "ground_state": {"method": "r²SCAN", "program": "dft", "energy_above_hull_meV_per_atom": 16, "magnetic_order": "ferromagnetic"}, "notes_on_the_results": {"notes": ["The plasma frequency is 2.61 eV in the ab plane and 2.23 along c, with a root mean square of 2.49.", "The resistivity times λ is 25.7 × 10⁻¹⁶ Ω m² in the ab plane and 35.0 along c, with a harmonic mean of 28.2.", "The mean plasma frequency is 2.49 eV for the majority spin and 0.01 eV for the minority spin, which add in squares. In these sums the two spins have 0.38 and 0.00 states per eV and atom. With one relaxation time, the current's spin polarisation is 100%, in favour of the majority spin.", "The remaining notes are on the crystal's structure and ground state.", "The Mn ions lie on a symmetry axis and, by a rough count from the net moment, may have their d level partly filled. Uniform strains that split it led to no clearly lower state, but no run started from a Jahn–Teller distortion that alternates from ion to ion. So r²SCAN could have missed a gap that needs such a distortion, or an order of the orbitals or charges."]}, "run_times": {"this_property": ["r²SCAN single point with band energies, 53 runs (9 atoms, 600 k-points, spin-polarised): from 11 s (bands at 50 k-points) to 57 s (bands at 320 k-points) on 16 vCPUs (AMD EPYC), summing to 36 min.", "BoltzTraP2, band interpolation and Boltzmann transport, 5 runs (9 atoms): from 3 s (9 bands, 50 irreducible k-points) to 34 s (10 bands, 2,041 irreducible k-points) on 4 vCPUs (AMD EPYC), summing to 55 s.", "BoltzTraP2, band interpolation and Boltzmann transport, 2 runs (9 atoms, 10 bands): 2.9 min (5,517 irreducible k-points) and 26 min (16,704 irreducible k-points) on 32 vCPUs (AMD EPYC).", "Together these used 25 vCPU-hours."]}}